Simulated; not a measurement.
{"formula": "BaGe2As2", "space_group": "P4_2mc", "property": "orbital make-up of the electronic states", "method": {"name": "r²SCAN+rVV10, with Löwdin's projections of the states", "program": "our DFT code", "known_error": "In our tests on 61 crystals, our DFT code and VASP agreed within 0.05 eV on a centre and 1 point on a share nine times in ten, but another choice of orbitals often changes a share by 10 to 60% of itself, and typically moves a centre by 0.1 eV, or by 0.3 for an early metal's d and 0.7 for a metal's p."}, "notes": ["Our DFT code projects the states on free atoms' orbitals, made orthogonal by Löwdin's method, and our own script averages over energy, so counts and shares are approximate.", "A shell's centre is the mean energy of the middle 80% of its filled states, over all its element's atoms, and its marks are the means around their 10% and 90% points. Its count includes its share of the bonds, so a formally empty shell has one too.", "Energies are from the valence-band top, and states are counted down to −17 eV. A shell may have gaps between its marks, so its centre is a mean and needn't be a level. Weight in a distant band can pull a mark far out, and the centre too.", "The shares of the highest filled and the lowest empty state are means over any states that are degenerate with them. Those within 0.3 eV can differ, since a flatter band nearby can outweigh that state.", "The rest of the states lies in shells that aren't named, such as most elements' outer s, or in no orbital, as between the atoms. Most metals' empty p shells aren't projected on, so their neighbours' counts and shares take in part of that weight.", "The empty d shell of Ba is projected on for the shares, and not for the counts.", "The d shell of Ba is wide enough to take in part of the neighbours' states, so its weight in the filled states can be too high.", "These states are calculated without spin–orbit coupling, which would split Ba 5p."], "caution": "The crystal's structure or ground state is in some doubt; see the notes after the results.", "values": {"filled_shells": {"Ba 5p": {"electrons_per_atom": 6.0, "centre_eV": -13.86, "lower_mark_eV": -14.3, "upper_mark_eV": -13.0}, "Ge 4s": {"electrons_per_atom": 1.3, "centre_eV": -9.29, "lower_mark_eV": -12.6, "upper_mark_eV": -4.9}, "Ge 4p": {"electrons_per_atom": 2.6, "centre_eV": null, "lower_mark_eV": null, "upper_mark_eV": -1.6}, "As 4s": {"electrons_per_atom": 1.7, "centre_eV": -10.55, "lower_mark_eV": -12.9, "upper_mark_eV": -5.6}, "As 4p": {"electrons_per_atom": 4.0, "centre_eV": -2.58, "lower_mark_eV": -6.5, "upper_mark_eV": -0.9}}, "shares_within_0.3_eV_of_the_valence_band_top_percent": {"As 4p": 90, "Ba 5d": 5, "Ge 4p": 1, "As 4s": 1, "the rest": 2}, "shares_within_0.3_eV_of_the_conduction_band_bottom_percent": {"Ba 5d": 37, "Ge 4s": 21, "Ge 4p": 18, "As 4p": 17, "As 4s": 2, "the rest": 6}, "shares_of_the_highest_filled_state_percent": {"As 4p": 97, "Ba 5d": 1, "the rest": 2}, "shares_of_the_lowest_empty_state_percent": {"Ba 5d": 39, "Ge 4s": 24, "Ge 4p": 15, "As 4p": 15, "As 4s": 2, "the rest": 5}}, "structure": {"cell": {"a": 7.815, "c": 8.663}, "sites": [["Ba", "2a", 0, 0, 0], ["Ba", "2c", 0, 0.5, 0.023], ["Ge", "4e", 0.1633, 0.5, 0.6076], ["Ge", "4e", 0.3346, 0.5, 0.3673], ["As", "8f", 0.2307, 0.2457, 0.7555]], "relaxed_in": "r²SCAN+rVV10", "starting_structure": "a measured one from the Crystallography Open Database"}, "ground_state": {"method": "r²SCAN+rVV10", "program": "our DFT code", "energy_above_hull_meV_per_atom": 0, "magnetic_order": "none"}, "notes_on_the_results": {"notes": ["Part of Ge 4p lies far down, among the s bands, which pull its lower mark down to −10.7 eV, and can pull its centre too, which comes out at −4.32 eV, so neither is given as a value.", "The highest energy at which Ba 5p holds most of the states is −13.43 eV, and the next band begins 0.05 eV above that.", "The remaining notes are on the crystal's structure and ground state.", "In r²SCAN+rVV10, a gap as narrow as this crystal's is often half the real one, or less."]}, "run_times": {"this_property": ["Our DFT code, r²SCAN+rVV10 single point with density of states, 2 runs (20 atoms, 4×4×4 k-mesh, 7×7×7 k-mesh for the density of states): 68 to 72 s each on 16 vCPUs (AMD EPYC).", "Of these, the runs added for the analysis of the shells (methods run: r²SCAN+rVV10) used 18 vCPU-minutes.", "Of these, the runs added for the analysis of the band edges (methods run: r²SCAN+rVV10) used 19 vCPU-minutes.", "A calculation may also rest on runs that weren't added for it."]}}